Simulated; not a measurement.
{"film": "amorphous In–Ga–Zn oxide (In:Ga:Zn = 5:1:6)", "defect": "two H in an oxygen vacancy", "method": "Plane-wave PAW DFT in VASP 6.6.1, with the potentials In_d, Ga_d_GW, Zn, O and H, at 450 eV, in a periodic amorphous cell of about 72 metal atoms, made self-consistent at the one k-point (¼, ¼, ¼). Each run begins with a rough one in PBEsol, which in a charged cell gives a BRMIX warning, as it starts from neutral atoms. Every run is a single point at a structure that r²SCAN relaxed in our DFT code, in a cell that a learned potential had quenched. A defect's structure is a minimum from a search about one site. It needn't be the lowest there, nor its charge the stable one. The cell has one defect for about 100 O, and a uniform background cancels any charge. Its O are matched to the perfect film's by the least movement, which also names any vacant site, and a distance from the defect is from the nearest of that site and its H. r²SCAN and LAK are meta-GGAs, and HSE06 is a screened hybrid. A shift is a core electron's binding energy, as XPS sees it, less its element's mean in the perfect cell. An initial-state shift has no hole, and is that of the depth of r²SCAN's 1s level, for the metals too. A shift with the hole comes from the cost in total energy of taking an electron from one atom's O 1s, In 3d, Ga 2p or Zn 2p shell and out of the cell, while the valence electrons relax, without spin, and the atoms and the other core electrons are held. That cost less the 1s level's depth is set against its mean over eight O, or two atoms of that metal, drawn at random from the perfect cell, and the difference is added to the initial-state shift. A defect's cell is aligned with the perfect one on the levels of the half of the atoms that lie furthest from the defect. The atoms described are any hydroxyl's O, the nearest metal to any H on metal and, where electrons are trapped, the nearby metal or pair of metals whose spheres gain most s electrons in r²SCAN. Beside an H, those must also match the metals that hold the electrons in our DFT code. If that leaves no O or no metal, the most changed one is added, which is that within 4 Å whose 1s level the defect moves most, up or down. In, Ga and Zn count as bonded to O within 2.65, 2.35 and 2.5 Å, and to H within 2.45, 2.2 and 2.25, and H to O within 1.3.", "film's_making": "The film is modelled by 7 cubic, periodic and stoichiometric cells of 162 atoms, with no surface and no hydrogen of their own. A learned potential cooled each from a melt, at 10 K/ps from 1,900 to 700 K, at no pressure. 1 more of this film's cells was dropped for beginning to crystallise. r²SCAN relaxed the cells to zero pressure, though a cube keeps a shear stress of about 1 GPa, and aged them: it put a vacancy (neutral, and +2) or a proton at each O, or a hydride beside each metal atom, relaxed, undid that and relaxed again, and kept any form that was over 0.04 eV lower with no O–O or metal–metal bond. A wider search can still find lower ones. A sputtered or ALD film isn't made so, and its structure may differ.", "known_errors": "An initial-state shift can have the wrong sign beside a defect: in our first 450 or so defects, r²SCAN's hole added 0.4 to 1.0 eV at a hydroxyl, and took 0.3 to 1.0 eV from a metal with trapped electrons, 0.2 ± 0.1 from a hydride's metal and 0.1 ± 0.2 from an O beside a vacancy. Beside a charged defect that was alone, with no free carriers, the shifts would be roughly 0.2 eV higher for each positive charge and lower for each negative one, which can be 100% of them, and that isn't added. The few drawn atoms leave the zero of the shifts with a hole unsure by about 0.04 eV, or 8% of a shift of 0.5 eV. In five defects' cells, a cutoff of 600 eV or four k-points moved r²SCAN's shifts by at most 0.01 eV, or 2% of their mean size. Between gases, such shifts were within about 5% of those of PySCF with all electrons, though each metal had only two or three gases. No larger cell was tried, and no second code has repeated a film.", "lab_check": "Against hydroxyls' measured O 1s shifts in eight crystalline hydroxides and oxyhydroxides, r²SCAN's were 14% (0.16 eV) off on average, mostly too small, which passes our bar of 25%. LAK's and HSE06's were 12% off. In amorphous InGaZnO₄, ZnGa₂O₄ and ZnAl₂O₄, seven separations of O 1s from a metal's line, less the same in that metal's own oxide, were 92% (0.23 eV) off in r²SCAN, which misses that bar, though the sources themselves scatter by 0.1 to 0.3 eV. The shifts of metal–metal bonds in GaSe and InSe had the right sign and were 33% too small, but are too few for a test. No shift at a vacancy or a hydride was checked.", "series": "XPS shifts: pairs of H in oxygen vacancies in amorphous In–Ga–Zn oxide (In:Ga:Zn = 5:1:6)", "cell": {"name": "cell 6, site 130", "atoms_with_no_defect": "In30 Ga6 Zn36 O90", "side_Å": 12.75, "film's_density_g/cm³": 6.14}, "charge": "0", "hydrogen_is": "two H on metals", "metals_about_the_vacant_site_in_the_perfect_film": "InZn2", "atoms_within_4_Å_of_the_defect_or_described_below,_by_their_numbers_in_this_cell,_xyz_in_Å": "the vacant site: -1.90 -0.21 0.17; H 161: 0.00 0.00 0.00; H 162: -2.60 0.25 0.07; Zn 68: -1.90 1.66 0.38; Zn 56: -3.80 -0.86 -0.59; In 15: -0.61 -1.29 -1.04; Zn 39: 0.43 1.33 -2.01; O 126: -2.61 -1.84 -1.66; O 78: -0.48 2.47 -0.69; Zn 65: -4.76 1.76 0.65; O 118: 2.32 -1.46 -0.16; Zn 61: -1.34 -2.12 2.12; O 101: -5.36 -0.03 -0.04; Zn 45: -3.92 -0.86 2.27; O 150: -3.62 -2.28 0.95; O 149: -3.38 2.99 -0.04; O 159: -0.19 -0.30 -2.85; O 95: -4.17 1.11 2.35; O 146: -0.76 -2.88 0.41; O 137: -0.97 1.85 2.10; In 14: 2.86 0.79 -0.10; O 107: 2.33 0.52 1.94; O 105: -2.31 -0.87 3.32; In 24: 2.07 -1.64 2.00; O 153: 2.31 1.43 -2.00; O 143: 0.55 -2.82 -2.13; Zn 49: 0.17 3.47 0.93; In 27: 0.83 1.63 3.13; In 7: -2.63 -3.73 -0.35; O 136: 0.35 -1.85 3.19; In 25: -2.45 1.28 3.66; O 117: -4.95 1.62 -2.75; In 16: 1.53 -3.58 -0.47", "about_this_form": ["The film doesn't go back once this defect is undone, so its changes include a lasting rearrangement."], "atoms": [{"line": "O 1s of atom 159", "is": "the most changed O within 4 Å", "neighbours_(and_how_many_O_each_metal_has)": "Zn at 1.94 Å (4 O), Zn at 2.00 Å (4 O), In at 2.11 Å (4 O), In at 2.11 Å (6 O)", "from_the_defect_Å": 2.87, "in_the_perfect_film": "Zn at 1.94 Å (4 O), Zn at 2.06 Å (4 O), In at 2.09 Å (5 O), In at 2.15 Å (6 O)", "moved_from_there_Å": 0.15, "initial-state_shift_in_r²SCAN_eV": -0.3, "of_which_the_change_from_the_perfect_film_eV": -0.34, "shift_with_the_hole_eV": {"r²SCAN": -0.21, "LAK": -0.23, "HSE06": -0.23}}, {"line": "In 3d of atom 15", "is": "the nearest metal to an H on metal", "neighbours": "O at 2.11, 2.16, 2.17 and 2.21 Å; H at 1.77 Å; nearest metal Zn at 2.98 Å", "from_the_defect_Å": 1.77, "in_the_perfect_film": "O at 2.09, 2.09, 2.11, 2.13 and 2.29 Å; nearest metal Zn at 2.99 Å", "moved_from_there_Å": 0.26, "initial-state_shift_in_r²SCAN_eV": 0.1, "of_which_the_change_from_the_perfect_film_eV": 0.2, "shift_with_the_hole_eV": {"r²SCAN": -0.03, "LAK": -0.04, "HSE06": -0.04}}, {"line": "Zn 2p of atom 68", "is": "the nearest metal to an H on metal", "neighbours": "O at 1.95, 1.97 and 2.04 Å; H at 1.61 Å; nearest metal Zn at 2.80 Å", "from_the_defect_Å": 1.61, "in_the_perfect_film": "O at 1.90, 1.98, 1.99 and 2.00 Å; nearest metal Zn at 2.75 Å", "moved_from_there_Å": 0.1, "initial-state_shift_in_r²SCAN_eV": 0.48, "of_which_the_change_from_the_perfect_film_eV": 0.71, "shift_with_the_hole_eV": {"r²SCAN": 0.16, "LAK": 0.14, "HSE06": 0.15}}], "other_atoms_within_4_Å": {"columns": "the atom (and its neighbours), its distance from the defect in Å, its initial-state shift in r²SCAN, and the change in that from the perfect film, in eV", "rows": ["Zn 56 (3 O and 1 H, was 4 O) 1.76 0.79 0.70", "Zn 39 (4 O) 2.45 -0.22 -0.18", "O 126 (In2Zn2, was InZn3) 2.56 0.25 0.32", "O 78 (InZn3) 2.61 0.12 0.00", "Zn 65 (4 O) 2.70 0.07 0.11", "O 118 (In4, was In3) 2.74 -0.49 -0.15", "Zn 61 (4 O, was 5 O) 2.78 0.28 0.19", "O 101 (Zn4) 2.78 -0.09 -0.16", "Zn 45 (4 O) 2.80 0.25 -0.02", "O 150 (In2Zn2, was In2Zn3) 2.81 0.21 0.14", "O 149 (In2Zn2) 2.85 0.04 -0.01", "O 95 (In2Zn2) 2.90 0.34 0.01", "O 146 (In3Zn) 2.91 0.12 0.03", "O 137 (In2Zn2) 2.96 -0.12 0.08", "In 14 (5 O) 2.96 0.01 0.14", "O 107 (In4) 3.08 0.32 0.27", "O 105 (InZn3) 3.24 -0.07 0.15", "In 24 (5 O) 3.31 -0.31 0.05", "O 153 (InZn2) 3.37 -0.34 -0.01", "O 143 (In3Ga) 3.58 0.16 -0.02", "Zn 49 (5 O) 3.60 0.01 0.02", "In 27 (5 O) 3.63 0.62 0.00", "In 7 (6 O) 3.63 0.01 0.13", "O 136 (In3Zn) 3.70 0.03 0.07", "In 25 (6 O) 3.74 -0.34 0.05", "O 117 (InZn3) 3.92 -0.31 -0.07", "In 16 (6 O, was 5 O) 3.92 0.06 -0.32"]}, "initial-state_shifts_in_r²SCAN_of_the_cell's_89_O": {"mean_change_from_the_perfect_film_of_the_16_within_4_Å_eV": 0.02, "greatest_eV": {"here": 1.01, "at_the_same_sites_in_the_perfect_film": 0.93}, "number_over_+0.8_eV": {"here": 1, "at_the_same_sites_in_the_perfect_film": 1}}, "mean_seconds_for_one_hole_on_16_vCPUs,_with_the_last_two_starting_from_r²SCAN's_orbitals": {"the start in PBEsol": 232, "r²SCAN": 393, "LAK": 470, "HSE06": 2764}, "run_times": ["r²SCAN ground state, with core levels and field gradients, in VASP, 2 runs (162 to 163 atoms): 634 to 843 s each on 16 vCPUs (AMD EPYC, Intel Xeon).", "single points with a core hole in r²SCAN, then LAK, then HSE06, in VASP, 3 runs (163 atoms): 3,457 to 4,600 s each on 16 vCPUs (AMD EPYC).", "LAK ground state, with core levels and field gradients, in VASP (163 atoms): 575 s on 16 vCPUs (AMD EPYC).", "HSE06 ground state, with core levels and field gradients, in VASP (163 atoms): 2,961 s on 16 vCPUs (Intel Xeon)."]}